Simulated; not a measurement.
{"formula": "DyCoIn5", "space_group": "P4/mmm", "property": "Bader charges", "method": {"name": "r²SCAN, with Bader's analysis of the density", "program": "our DFT code", "known_error": "In our tests on ten compounds of lanthanides with 4f in the core, our DFT code's charge on the lanthanide was 0.03 to 0.08 e higher than VASP's, and no other element's differed by more."}, "notes": ["Sites are numbered by element in the order of the structure's list, and are given only where an element's atoms differ by 0.05 e or more.", "A Bader charge is not an oxidation state: in a salt it's usually smaller, and in an alloy it also counts how the atoms share the space.", "Our own script averages the atoms' charges, and gives any maximum of the density on a bond between two like atoms of a non-metal or metalloid to those atoms.", "Electrons between the atoms, as in an electride, count as an atom's unless the density has a maximum there.", "The remaining notes are on the crystal's structure and ground state.", "Dy is calculated as trivalent, with its 4f electrons held in the core, so their moment and levels are left out. Its PAW file is pslibrary's, regenerated with an added f projector that was set by agreement with VASP."], "structure": {"cell": {"a": 4.537, "c": 7.435}, "sites": [["Dy", "1a", 0, 0, 0], ["Co", "1b", 0, 0, 0.5], ["In", "1c", 0.5, 0.5, 0], ["In", "4i", 0, 0.5, 0.3072]], "relaxed_in": "r²SCAN", "starting_structure": "a calculated one from the Materials Project"}, "values": {"mean_charges_e": {"Dy": 1.35, "Co": -0.49, "In": -0.17}, "charges_of_unlike_sites_e": {"In1": -0.52, "In2": -0.09}, "mean_basin_volumes_Å3": {"Dy": 17.9, "Co": 15.7, "In": 23.9}}, "ground_state": {"method": "r²SCAN", "program": "our DFT code", "energy_above_hull_meV_per_atom": 0, "magnetic_order_without_4f_moments": "none"}, "run_times": {"this_property": ["Our DFT code, r²SCAN single point with Bader charges (7 atoms, 576 k-points): 23 s on 4 vCPUs (AMD EPYC)."]}}